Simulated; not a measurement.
{"formula": "YInSeS", "space_group": "P-6m2", "property": "Seebeck coefficient against doping and temperature", "of": {"carriers": "electrons"}, "method": {"name": "Boltzmann equation at a constant relaxation time, on r²SCAN's bands with spin–orbit coupling and without rVV10", "program": "The DFT code and BoltzTraP2 26.3.1", "known_error": "In our tests on 18 doped crystals with gaps under 1 eV in r²SCAN, it missed 76 measured coefficients by 24 μV/K in the median, and nine in ten by under 100. Our checks add no k-points between the lines that a note describes, so a value can occasionally be off by several times what they show, above all where many bands cross near an edge, as in a supercell."}, "notes": ["Each mass is that of one parabolic band with as many electrons and the same conductivity or Seebeck coefficient. Those are of the electrons alone, and count the undoped crystal's own among them.", "The values without an axis are for grains of all orientations side by side.", "While one sign of carrier conducts, the coefficient depends on how the relaxation time changes with energy, and not on its length. The second set of values has scattering in proportion to the density of states, which in doped crystals missed measurements by more, nearly always falling short, and sometimes had the wrong sign.", "Doping only moves the Fermi level in the static crystal's bands, which is crude at 10²¹ per cm³. Phonon drag and polarons are left out, and whether the crystal can be so doped or so heated isn't calculated."], "caution": "Some of these results are doubtful; see the notes after them.", "values": {"net_doping_per_cm3": [1e+18, 1e+19, 1e+20, 1e+21], "seebeck_coefficient_microvolt_per_K": {"300 K": [-445, -258, -135, -75], "600 K": [-626, -430, -256, -125], "900 K": [-508, -521, -333, -170]}, "seebeck_coefficient_with_scattering_by_density_of_states_microvolt_per_K": {"300 K": [-361, -170, -22, -37], "600 K": [-485, -290, -113, -50], "900 K": [98, -363, -192, -80]}, "seebeck_coefficient_by_axis_microvolt_per_K": {"a": {"300 K": [-448, -261, -134, -76], "600 K": [-627, -432, -258, -133], "900 K": [-600, -530, -341, -182]}, "c": {"300 K": [-435, -247, -136, -73], "600 K": [-620, -426, -253, -96], "900 K": [-239, -488, -303, -119]}}, "conductivity_over_relaxation_time_1e18_per_ohm_m_s": {"300 K": [0.041, 0.39, 3.0, 19], "600 K": [0.026, 0.26, 2.4, 18], "900 K": [0.025, 0.21, 2.0, 17]}, "conductivity_over_relaxation_time_by_axis_1e18_per_ohm_m_s": {"a": {"300 K": [0.047, 0.46, 3.6, 21], "600 K": [0.031, 0.3, 2.8, 21], "900 K": [0.028, 0.25, 2.4, 21]}, "c": {"300 K": [0.028, 0.26, 1.8, 15], "600 K": [0.017, 0.17, 1.5, 12], "900 K": [0.019, 0.13, 1.2, 9.4]}}, "undoped_seebeck_coefficient_microvolt_per_K": {"600 K": 435, "900 K": 316}, "undoped_seebeck_coefficient_with_scattering_by_density_of_states_microvolt_per_K": {"600 K": 728, "900 K": 518}, "undoped_seebeck_coefficient_by_axis_microvolt_per_K": {"a": {"600 K": 193, "900 K": 152}, "c": {"600 K": 689, "900 K": 491}}, "undoped_conductivity_over_relaxation_time_1e18_per_ohm_m_s": {"600 K": 0.00056, "900 K": 0.022}, "undoped_conductivity_over_relaxation_time_by_axis_1e18_per_ohm_m_s": {"a": {"600 K": 0.00043, "900 K": 0.017}, "c": {"600 K": 0.00082, "900 K": 0.031}}, "undoped_carriers_of_each_sign_per_cm3": {"600 K": 4900000000000000.0, "900 K": 2.2e+17}, "fermi_level_above_the_conduction_band_bottom_eV": {"300 K": [-0.06, 0.0, 0.09, 0.22], "600 K": [-0.22, -0.1, 0.03, 0.2], "900 K": [-0.41, -0.23, -0.05, 0.17]}, "conductivity_mass_in_electron_masses": {"300 K": [0.69, 0.72, 0.93, 1.5], "600 K": [1.1, 1.1, 1.2, 1.6], "900 K": [1.4, 1.4, 1.4, 1.6]}, "seebeck_mass_in_electron_masses": {"300 K": [0.69, 0.73, 1.1, 2.6], "600 K": [1.4, 1.4, 1.7, 2.4], "900 K": [1.9, 2.0, 2.1, 2.5]}, "highest_power_factor_over_relaxation_time_1e10_W_per_m_K2_s": {"300 K": 12, "600 K": 28, "900 K": 50}, "doping_at_that_power_factor_per_cm3": {"300 K": 7e+20, "600 K": 9e+20, "900 K": 1e+21}, "seebeck_coefficient_at_that_power_factor_microvolt_per_K": {"300 K": -89, "600 K": -133, "900 K": -170}, "with_a_coefficient_of_at_least_100_microvolt_per_K": {"highest_power_factor_over_relaxation_time_1e10_W_per_m_K2_s": {"300 K": 11}, "doping_at_that_power_factor_per_cm3": {"300 K": 5e+20}, "seebeck_coefficient_at_that_power_factor_microvolt_per_K": {"300 K": -100}}, "gap_of_these_bands_eV": 0.91}, "structure": {"cell": {"a": 4.017, "c": 15.207}, "sites": [["Y", "2g", 0, 0, 0.2426], ["In", "1c", "1/3", "2/3", 0], ["In", "1f", "2/3", "1/3", 0.5], ["Se", "2h", "1/3", "2/3", 0.3517], ["S", "2i", "2/3", "1/3", 0.1453]], "relaxed_in": "r²SCAN+rVV10", "starting_structure": "a calculated one from the Open Quantum Materials Database"}, "ground_state": {"method": "r²SCAN+rVV10", "program": "dft", "energy_above_hull_meV_per_atom": 73, "magnetic_order": "none"}, "notes_on_the_results": {"notes": ["The undoped crystal's own electrons and holes change the coefficient by 10 μV/K or more up to 10¹⁸ per cm³ at 900 K, and the second set's often at heavier doping and lower temperature too. Those values hang on the gap, and on giving electrons and holes the same relaxation time. r²SCAN usually makes a gap too narrow. HSE06 gives these bands a gap of 1.16 eV.", "The bands have a gap of 0.91 eV, against a gap of 0.97 eV without spin–orbit coupling.", "The sums count the calculated bands' states within 1.2 eV of the band edges, with BoltzTraP2's limit on the Fermi function's argument (fd._FD_XMAX) set to 60. For the second set, our script finds the mean squared velocity at each energy in bins of 0.005 meV, on up to eight randomly shifted k-meshes.", "BoltzTraP2 interpolated the bands from 158 k-points that symmetry leaves distinct, and misses further points near the edges by about 4 meV. The crystal's lattice planes lie up to 15.2 Å apart, so each k-point near a band edge was put on a line of 12 across the zone, at right angles to those planes. As a check, the sums were repeated with lines of half as many, and with a Fourier series that is smoother from one line to the next, each time with other random shifts. That changes the given tables of Seebeck coefficients and conductivities by 3% or less, with a coefficient's size taken as at least 86 μV/K and at most 500.", "The undoped values hang on the gap, and the coefficient above all on the assumption that electrons and holes have the same relaxation time. At 600 K they hold only for a perfect crystal, since a real one's defects can outnumber so few carriers. At 300 K so few carriers cross the gap that they aren't given.", "The highest power factor is sought among the dopings of 10¹⁷ to 10²¹ per cm³ that give the coefficient the carriers' own sign, and leave the Fermi level within 0.5 eV of the gap. At 900 K it is still rising at one of those limits. At 300 K its coefficient is under 100 μV/K in size, so the carriers' own conduction of heat would leave a poor thermoelectric.", "The remaining notes are on the crystal's structure and ground state.", "At its size, the gap in r²SCAN+rVV10 is typically 20 to 40% too narrow, by our tests, and can be under half the real one."]}, "run_times": {"this_property": ["r²SCAN single point, 2 runs (8 atoms): 9 s (72 k-points) and 14 s (243 k-points) on 4 vCPUs (AMD EPYC).", "r²SCAN single point with band energies, 2 runs (8 atoms, 128 k-points): 14 s (bands at 27 k-points) and 20 s (bands at 79 k-points) on 4 vCPUs (AMD EPYC).", "r²SCAN+SOC single point with band energies, 3 runs (8 atoms, 98 k-points): from 17 s (bands at 24 k-points) to 42 s (bands at 63 k-points) on 16 vCPUs (Intel Xeon), summing to 77 s.", "r²SCAN+SOC single point with band energies (8 atoms, 98 k-points, bands at 104 k-points): 3.3 min on 4 vCPUs (Intel Xeon).", "BoltzTraP2, band interpolation and Boltzmann transport, 3 runs (8 atoms, 12 bands): from 35 s to 38 s (both of those: 158 irreducible k-points) on 4 vCPUs (AMD EPYC), summing to 1.8 min.", "Together these used 45 vCPU-minutes."]}}